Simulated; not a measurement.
{"formula": "ScZrCuZn", "space_group": "F-43m", "property": "plasma frequency and Fermi velocity", "method": {"name": "r²SCAN", "program": "The DFT code and BoltzTraP2 26.3.1", "known_error": "In our tests on 28 metals, its plasma frequencies missed the measured ones by 13% in the median and were mostly too high, most of all in the magnets Fe and FeSn, at 1.7 and 2.6 times the measured."}, "notes": ["BoltzTraP2 interpolated the bands from 104 irreducible k-points. The sums over the Fermi surface are at 300 K, without spin–orbit coupling. The plasma frequency is Drude's, unscreened. All electrons are taken to have one mean free path λ, which isn't calculated. Correlations that make electrons heavier are left out.", "These are the figures of the magnetic order that is given, and can change much with that order.", "The remaining notes are on the crystal's structure and ground state.", "r²SCAN can give a metal moments that are too large, or that the real one lacks, and can choose the wrong order."], "structure": {"cell": {"a": 6.579}, "sites": [["Sc", "4a", 0, 0, 0], ["Zr", "4b", 0.5, 0.5, 0.5], ["Cu", "4c", 0.25, 0.25, 0.25], ["Zn", "4d", 0.75, 0.75, 0.75]], "relaxed_in": "r²SCAN", "starting_structure": "a calculated one from the Alexandria database"}, "values": {"plasma_frequency_eV": 4.2, "rms_fermi_velocity_1e5_m_per_s": 4.17, "resistivity_times_mean_free_path_1e-16_ohm_m2": 12.4, "spin_polarisation_of_current_percent": -30}, "ground_state": {"method": "r²SCAN", "program": "dft", "energy_above_hull_meV_per_atom": 54, "magnetic_order": "ferromagnetic"}, "notes_on_the_results": {"notes": ["The mean plasma frequency is 2.49 eV for the majority spin and 3.38 eV for the minority spin, which add in squares. In these sums the two spins have 0.36 and 0.33 states per eV and atom, with root-mean-square velocities of 3.41 and 4.86 × 10⁵ m/s. With one relaxation time, the current's spin polarisation is 30%, in favour of the minority spin."]}, "run_times": {"this_property": ["r²SCAN single point with band energies, 2 runs (4 atoms, 3,456 k-points, spin-polarised): 27 s (bands at 45 k-points) and 29 s (bands at 104 k-points) on 4 vCPUs (AMD EPYC).", "r²SCAN single point with band energies (4 atoms, 3,456 k-points, bands at 320 k-points, spin-polarised): 15 s on 16 vCPUs (AMD EPYC).", "BoltzTraP2, band interpolation and Boltzmann transport, 2 runs (4 atoms, 8 bands): 8 s (45 irreducible k-points) and 10 s (104 irreducible k-points) on 4 vCPUs (AMD EPYC).", "Together these used 8.9 vCPU-minutes."]}}